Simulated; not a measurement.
{"conductor": "Ni2Si (δ phase)", "space_group": "Pnma (62)", "shape": "a free-standing wire along [001]", "atoms_in_the_bare_cut's_repeat": "Ni8Si4", "nominal_diameter_nm_at_r²SCAN's_lattice": 0.48, "series": ["The wires of Ni2Si (δ phase) along [001]"], "about": "The ballistic conductance counts the channels that are open along the current, with the atoms at rest. It's the most that this perfect periodic structure could pass, with ideal contacts, and isn't a resistivity: a real line conducts far less once it's longer than a mean free path, and roughness can scatter its surface's states most.", "method": "Plane-wave PAW DFT in VASP, in r²SCAN, PBEsol and RPBE, at 450 eV, with the datasets Si and Ni, about 11 Å of vacuum and no dipole correction. The structure is r²SCAN's, and in PBEsol and RPBE it's scaled evenly to that method's own bulk volume, without being relaxed again. The self-consistent run, which gives the work function, has a Gaussian smearing of 0.06 eV, and k-points that span 60 Å or more. In its fixed potential we took the bands and their slopes at 36 k-points in r²SCAN, on a mesh that is 4 times as fine near the Fermi level. Our own script then continued each level linearly across its cell of that mesh, found the chemical potential at 300 K, and averaged the number of open channels over the electrons' energies. The bulk's values are calculated likewise, along the same direction. The nominal diameter and cross-section are those of a cylinder that holds the conductor's atoms at the bulk's mean volume for an atom. The excess energy is at 0 K, over as much of the bulk crystal as its atoms make. 1 fΩ m² is 10⁻¹⁵ Ω m², and one quantum is 77.5 µS.", "structure_found_by": "Of the round cuts of about this diameter through the crystal, we took the one that breaks the fewest bonds for its girth and keeps near the formula, by a count of bonds and not by DFT. It keeps r²SCAN's bulk lattice along its axis, in the shortest repeat. PBEsol relaxed all its atoms, both as cut and from a shaken start with no symmetry. The shaken one ended no lower, to within 5 meV, so r²SCAN then relaxed the other. Longer repeats and other packings weren't searched, so it needn't be the lowest form, and a real wire might reconstruct or break up. r²SCAN's relaxation has 0.1 eV of smearing, and k-points that span 80 Å or more. With those it also tried a start with parallel moments and one with mixed signs. The cell is 0.017 eV lower with moments, so it was relaxed again with them, and the other methods start from those. Each method's final run also started from larger moments, whose state is taken, with no further relaxation, if it's over 3 meV lower. r²SCAN was also searched again with its final run's settings, from parallel and mixed moments, and the lowest settled state is taken if it's over 3 meV lower, in that method alone and with no further relaxation. Another magnetic order may be lower still.", "tests": "Our sums gave free electrons' exact conductance within 1% in one, two and three dimensions, but they can miscount at a node or a small gap, usually upwards, unless the mesh there is very fine. Several metals' bulk conductances are within about 1% of those that a second code, our DFT code, gave by another method, and CoSi's and CuAl2's within 3%. A finer mesh moved most tested bulks' by at most about 1%. In six wires, of Cu, Ru, Mo, NiAl, CoSi and NbAs, a cutoff of 600 eV, 5 Å more vacuum or denser k-points in the self-consistent run moved r²SCAN's conductance by at most 1.3%, its excess energy by 0.2% and its work function by 0.09 eV (2%). Two other settings matter more. ", "lab_check": "The conductance hasn't been checked against measurements. The work functions missed our check, on 24 clean faces of ten elements, in films of 1.5 nm or more, against Derry, Kern and Worth's recommended values (as arXiv:1902.07811 quotes them). On average r²SCAN's were 0.28 eV (5.9%) off, PBEsol's 0.20 eV (4.2%) and RPBE's 0.41 eV (8.7%), mostly too low, where our mark was 5%. Their changes between faces were 38 to 43% off, against a mark of 35%, though about 89% had the right sign.", "doubts": ["Some of these results are doubtful; see the notes after them."], "results": {"r²SCAN": {"ballistic_conductance_along": {"[001]": {"in_quanta_of_2e2_over_h": 2.21, "per_area_of_the_cross_section_per_fOhm_m2": 0.936, "the_bulk's_per_fOhm_m2": 0.604, "over_the_bulk's": 1.55, "quanta_with_the_chemical_potential_shifted_by_eV": {"-0.2": 2.96, "-0.1": 2.23, "+0.1": 1.9, "+0.2": 1.81}, "percent_in_the_up_spin": 46, "conductivity_over_the_bulk's_if_all_states_had_one_lifetime": 1.2}}, "density_of_states_at_the_chemical_potential_per_eV_and_atom_of_the_conductor": 0.632, "the_bulk's_density_of_states": 0.499, "work_function_eV": 4.68, "excess_energy_eV_per_atom": 1.309, "excess_energy_per_nominal_surface_J_m2": 2.37, "moments_in_the_atoms'_spheres_muB": {"least": -0.24, "most": 0.48, "sum": 0.05}}, "PBEsol": {"lengths_scaled_by": 0.9987, "ballistic_conductance_along": {"[001]": {"in_quanta_of_2e2_over_h": 2.16, "per_area_of_the_cross_section_per_fOhm_m2": 0.919, "the_bulk's_per_fOhm_m2": 0.612, "over_the_bulk's": 1.5, "quanta_with_the_chemical_potential_shifted_by_eV": {"-0.2": 3.13, "-0.1": 3.17, "+0.1": 2.08, "+0.2": 2.46}, "conductivity_over_the_bulk's_if_all_states_had_one_lifetime": 1.24}}, "density_of_states_at_the_chemical_potential_per_eV_and_atom_of_the_conductor": 0.652, "the_bulk's_density_of_states": 0.523, "work_function_eV": 4.77, "excess_energy_eV_per_atom": 1.372, "excess_energy_per_nominal_surface_J_m2": 2.49, "moments_in_the_atoms'_spheres_muB": "none"}, "RPBE": {"lengths_scaled_by": 1.0194, "ballistic_conductance_along": {"[001]": {"in_quanta_of_2e2_over_h": 2.18, "per_area_of_the_cross_section_per_fOhm_m2": 0.89, "the_bulk's_per_fOhm_m2": 0.589, "over_the_bulk's": 1.51, "quanta_with_the_chemical_potential_shifted_by_eV": {"-0.2": 2.77, "-0.1": 3.14, "+0.1": 2.06, "+0.2": 2.42}, "percent_in_the_up_spin": 49, "conductivity_over_the_bulk's_if_all_states_had_one_lifetime": 1.19}}, "density_of_states_at_the_chemical_potential_per_eV_and_atom_of_the_conductor": 0.751, "the_bulk's_density_of_states": 0.561, "work_function_eV": 4.55, "excess_energy_eV_per_atom": 1.061, "excess_energy_per_nominal_surface_J_m2": 1.85, "moments_in_the_atoms'_spheres_muB": {"least": -0.02, "most": 0.06, "sum": 0.05}}}, "agreement_on_the_conductance_per_area": {"[001]": {"range_across_methods_as_percent_of_their_mean": 5, "it_is": "above the bulk's in every method"}}, "inside_the_wire": {"about": "In r²SCAN. The shares of the conductance along [001] weigh each state by its projections on the atoms' spheres, which favour d orbitals.", "a_bond_joins_atoms_of_the_ideal_cut_within_A": 2.78, "percent_of_the_bulk's_bonds_lost": 47, "mean_change_in_a_bond's_length_percent": -3.2, "widest_distance_across_between_nuclei_A": 3.3, "percent_of_atoms_that_lost_a_bond": 100, "percent_of_the_conductance_on_those": 100}, "structure_in_r²SCAN": {"repeat_A": [[7.0085, 0.0, 0.0]], "currents'_directions": {"[001]": [1.0, 0.0, 0.0]}, "atoms_A": [["Si", 0.755, 3.7, 5.432], ["Ni", 3.036, 3.701, 5.001], ["Ni", 5.096, 3.7, 7.609], ["Ni", 5.46, 3.701, 5.015], ["Ni", 6.53, 2.12, 6.524], ["Si", 4.247, 2.129, 6.129], ["Ni", 1.971, 2.055, 6.515], ["Ni", 0.675, 3.699, 7.812], ["Si", 2.912, 3.699, 7.693], ["Ni", 6.531, 5.279, 6.525], ["Si", 4.247, 5.272, 6.13], ["Ni", 1.971, 5.345, 6.517]], "their_moments_muB": [0.01, -0.25, -0.03, -0.19, 0.06, -0.01, -0.04, 0.49, -0.01, 0.06, -0.01, -0.04]}, "notes_on_the_results": {"doubts": ["It has moments in r²SCAN, unlike the bulk in these runs. r²SCAN tends to overestimate a metal's moments, so they may be too large or spurious.", "The methods differ by over half on the largest moment, which is part of their spread.", "Its moments gain only 17 meV, on few k-points, and weren't checked on denser ones, which removed some such gains in other wires."]}, "run_times": ["r²SCAN relaxation of a bulk crystal, in VASP, 2 runs (12 atoms): 238 to 908 s each on 16 vCPUs (AMD EPYC, Intel Xeon).", "r²SCAN bands of a bulk crystal, in VASP (12 atoms): 1,450 s on 32 vCPUs (AMD EPYC).", "PBEsol relaxation of a bulk crystal, in VASP, 2 runs (12 atoms): 142 to 375 s each on 16 vCPUs (AMD EPYC, Intel Xeon).", "PBEsol bands of a bulk crystal, in VASP (12 atoms): 444 s on 32 vCPUs (AMD EPYC).", "RPBE relaxation of a bulk crystal, in VASP, which ended unfinished (12 atoms): 739 s on 16 vCPUs (Intel Xeon).", "RPBE relaxation of a bulk crystal, in VASP (12 atoms): 558 s on 16 vCPUs (AMD EPYC).", "RPBE bands of a bulk crystal, in VASP (12 atoms): 867 s on 32 vCPUs (AMD EPYC).", "PBEsol relaxation of a wire, in VASP, 2 runs (12 atoms): 127 to 138 s each on 32 vCPUs (AMD EPYC).", "r²SCAN relaxation of a wire, in VASP, 2 runs (12 atoms): 214 to 280 s each on 32 vCPUs (AMD EPYC).", "r²SCAN single point of a wire, in VASP, 5 runs (12 atoms): 250 to 399 s each on 32 vCPUs (AMD EPYC, Intel Xeon).", "r²SCAN bands of a wire, in VASP (12 atoms): 775 s on 32 vCPUs (AMD EPYC).", "r²SCAN single point of a bulk crystal, in VASP (12 atoms): 848 s on 16 vCPUs (AMD EPYC).", "PBEsol bands of a wire, in VASP (12 atoms): 383 s on 32 vCPUs (Intel Xeon).", "PBEsol single point of a wire, in VASP (12 atoms): 92 s on 32 vCPUs (AMD EPYC).", "PBEsol single point of a bulk crystal, in VASP (12 atoms): 349 s on 16 vCPUs (Intel Xeon).", "RPBE bands of a wire, in VASP (12 atoms): 380 s on 32 vCPUs (Intel Xeon).", "RPBE single point of a wire, in VASP (12 atoms): 63 s on 32 vCPUs (AMD EPYC).", "RPBE single point of a bulk crystal, in VASP (12 atoms): 290 s on 16 vCPUs (Intel Xeon)."]}